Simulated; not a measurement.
{"formula": "La2IrZn3Ga4", "space_group": "P-4m2", "property": "electric field gradients and quadrupole couplings", "method": {"name": "r²SCAN", "program": "dft", "known_error": "These runs use's own PAW data, which differ from the ground state's."}, "notes": ["The gradients are for atoms at rest. Vzz is the tensor's principal value of largest size. A coupling is the size of eQVzz/h, for the isotope's tabulated quadrupole moment Q (Stone, IAEA, INDC(NDS)-0833, 2021). A site's number counts its element's sites in the structure's order.", "Spin–orbit coupling is left out, which can move the gradients at and beside Ir. In our tests it moved some heavy elements' by next to nothing, and Bi's in Bi₂Se₃ by over half."], "values": {"sites": {"La": {"Vzz_1e21_V_per_m2": -3.91, "asymmetry": 0.0, "isotope": "139La", "quadrupole_coupling_size_MHz": 19.5, "highest_NQR_line_MHz": 4.17}, "Ir": {"Vzz_1e21_V_per_m2": -18.3, "asymmetry": 0.0, "Vzz_axis": "along c", "isotope": "191Ir", "quadrupole_coupling_size_MHz": 360, "highest_NQR_line_MHz": 180}, "Zn1": {"Vzz_1e21_V_per_m2": -0.09, "asymmetry": 0.0, "isotope": "67Zn", "quadrupole_coupling_size_MHz": 0.267, "highest_NQR_line_MHz": 0.08}, "Zn2": {"Vzz_1e21_V_per_m2": -0.46, "asymmetry": 0.42, "isotope": "67Zn", "quadrupole_coupling_size_MHz": 1.35, "highest_NQR_line_MHz": 0.393}, "Ga1": {"Vzz_1e21_V_per_m2": -7.31, "asymmetry": 0.0, "isotope": "69Ga", "quadrupole_coupling_size_MHz": 30.2, "highest_NQR_line_MHz": 15.1}, "Ga2": {"Vzz_1e21_V_per_m2": -6.63, "asymmetry": 0.0, "isotope": "69Ga", "quadrupole_coupling_size_MHz": 27.4, "highest_NQR_line_MHz": 13.7}, "Ga3": {"Vzz_1e21_V_per_m2": -4.95, "asymmetry": 0.34, "isotope": "69Ga", "quadrupole_coupling_size_MHz": 20.5, "highest_NQR_line_MHz": 10.4}}}, "structure": {"cell": {"a": 4.277, "c": 10.544}, "sites": [["La", "2g", 0, 0.5, 0.2462], ["Ir", "1a", 0, 0, 0], ["Zn", "1b", 0.5, 0.5, 0], ["Zn", "2g", 0, 0.5, 0.6342], ["Ga", "1c", 0.5, 0.5, 0.5], ["Ga", "1d", 0, 0, 0.5], ["Ga", "2g", 0, 0.5, 0.8726]], "relaxed_in": "r²SCAN", "starting_structure": "a calculated one from the Alexandria database"}, "ground_state": {"method": "r²SCAN", "program": "dft", "energy_above_hull_meV_per_atom": 68, "magnetic_order": "none"}, "notes_on_the_results": {"notes": ["By Löwdin's projections in the DFT code, Ir's d orbitals hold 8.14 electrons, and dxy + dx²−y² − (dxz + dyz)/2 − dz² is −0.08, with z along the axis of Vzz. These counts move charge from anions to cations, so they compare only between sites with like neighbours, and to about 0.03 electron. A positive imbalance makes Vzz more positive, but uneven p orbitals, which aren't counted, often outweigh it.", "The gradient at Ir is less sure than the known error says.", "At La, Zn1, Zn2, Ga1, Ga2 and Ga3, a coarser mesh of k-points may change the gradient by up to a quarter, or by 0.04 × 10²¹ V/m² where it is small."]}, "run_times": {"this_property": ["r²SCAN single point with electric field gradients (10 atoms, 2,000 k-points): 3.4 min on 4 vCPUs (Intel Xeon).", "r²SCAN single point with electric field gradients on a coarser k-mesh as a check (10 atoms, 968 k-points): 49 s on 4 vCPUs (Intel Xeon).", "r²SCAN single point (10 atoms, 432 k-points): 37 s on 4 vCPUs (Intel Xeon).", "Together these used 19 vCPU-minutes."]}}